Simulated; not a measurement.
{"formula": "BaPd2Si", "space_group": "R-3m", "property": "orbital make-up of the electronic states", "method": {"name": "r²SCAN, with Löwdin's projections of the states", "program": "our DFT code", "known_error": "In our tests on 61 crystals, our DFT code and VASP agreed within 0.05 eV on a centre and 1 point on a share nine times in ten, but another choice of orbitals often changes a share by 10 to 60% of itself, and typically moves a centre by 0.1 eV, or by 0.3 for an early metal's d and 0.7 for a metal's p."}, "notes": ["Our DFT code projects the states on free atoms' orbitals, made orthogonal by Löwdin's method, and our own script averages over energy, so counts and shares are approximate.", "A shell's centre is the mean energy of the middle 80% of its filled states, over all its element's atoms, and its marks are the means around their 10% and 90% points. Its count includes its share of the bonds, so a formally empty shell has one too.", "Energies are from the Fermi level, and states are counted down to −12 eV, or −17 for Ba 5p and Si 3p. A shell may have gaps between its marks, so its centre is a mean and needn't be a level. Weight in a distant band can pull a mark far out, and the centre too.", "Densities of states are of both spins, and are converged to about 5%, except beside narrow peaks and in dips. Those at the Fermi level are averaged over about 0.1 eV, so beside a steep edge they take in its tail.", "The rest of the states lies in shells that aren't named, such as most elements' outer s, or in no orbital, as between the atoms. Most metals' empty p shells aren't projected on, so their neighbours' counts and shares take in part of that weight.", "The empty d shell of Ba is projected on for the shares, and not for the counts.", "The d shell of Ba is wide enough to take in part of the neighbours' states, so its weight at the Fermi level can be too high.", "These states are calculated without spin–orbit coupling, which would split Ba 5p."], "values": {"filled_shells": {"Ba 5p": {"electrons_per_atom": 6.0, "centre_eV": -13.85, "lower_mark_eV": -14.1, "upper_mark_eV": -13.5}, "Pd 4d": {"electrons_per_atom": 9.4, "centre_eV": -3.39, "lower_mark_eV": -5.1, "upper_mark_eV": -2.0}, "Si 3p": {"electrons_per_atom": 3.1, "centre_eV": -3.16, "lower_mark_eV": -5.6, "upper_mark_eV": -0.4}}, "states_at_the_fermi_level_per_eV_per_atom": 0.54, "mean_states_per_eV_per_atom_in_ranges_from_the_fermi_level": {"−1.5 to 0 eV": 0.4, "−0.3 to 0 eV": 0.54, "0 to 0.3 eV": 0.54, "0 to 1.5 eV": 0.53}, "shares_at_the_fermi_level_percent": {"Si 3p": 33, "Pd 4d": 26, "Ba 5d": 24, "the rest": 18}, "states_at_the_fermi_level_per_eV_per_atom_of_its_element": {"Ba 5d": 0.51, "Pd 4d": 0.28, "Si 3p": 0.72}}, "structure": {"cell": {"a": 4.286, "c": 17.09}, "sites": [["Ba", "3a", 0, 0, 0], ["Pd", "6c", 0, 0, 0.1973], ["Si", "3b", 0, 0, 0.5]], "relaxed_in": "r²SCAN", "starting_structure": "a calculated one from the Alexandria database"}, "ground_state": {"method": "r²SCAN", "program": "our DFT code", "energy_above_hull_meV_per_atom": 42, "magnetic_order": "none"}, "notes_on_the_results": {"notes": ["Within 1.5 eV of the Fermi level the density of states, per eV and atom and averaged over about 0.1 eV, is highest (0.75) at +1.15 eV. Within 1.5 eV of the Fermi level it is lowest (0.27) at −0.85 eV.", "The remaining notes are on the crystal's structure and ground state.", "Another structure of this formula, one from OQMD in space group Pnma, lies 38 meV per atom below the crystal."]}, "run_times": {"this_property": ["Our DFT code, r²SCAN single point with density of states, 2 runs (4 atoms, 10×10×10 k-mesh, 18×18×18 k-mesh for the density of states): 13 to 17 s each on 16 vCPUs (Intel Xeon).", "Of these, the runs added for the analysis of the shells (methods run: r²SCAN) used 4.5 vCPU-minutes.", "Of these, the runs added for the analysis of the Fermi level (methods run: r²SCAN) used 3.5 vCPU-minutes.", "A calculation may also rest on runs that weren't added for it."]}}